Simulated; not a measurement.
{"formula": "BaCr10S16", "space_group": "P-1", "property": "surface energy and band edges", "of": {"face": "(0 1 -1)", "terminations": ["Ba, with 2 S at 0.72 Å beneath it as cut", "2 S, with Cr2S2 at 0.34 Å beneath it as cut"]}, "method": {"name": "r²SCAN on a slab", "program": "dft"}, "notes": ["The slab's two sides differ, so its energy and stress are their means, and any pair of numbers is in the order of the terminations.", "The slab is bare and stoichiometric. A learned potential (PET-OMat) chose its cut.", "The remaining notes are on the crystal's structure and ground state.", "r²SCAN can choose the wrong magnetic order, or give one to a crystal that really has none."], "caution": "Some of these results are doubtful; see the notes after them.", "values": {"mean_surface_energy_J_per_m2": null, "ionisation_energy_eV": null, "electron_affinity_eV": null}, "structure": {"cell": {"a": 6.909, "b": 9.1, "c": 9.274, "alpha": 71.96, "beta": 68.11, "gamma": 79.05}, "sites": [["Ba", "1a", 0, 0, 0], ["Cr", "1b", 0, 0, 0.5], ["Cr", "1f", 0.5, 0, 0.5], ["Cr", "2i", 0.1604, 0.3161, 0.5208], ["Cr", "2i", 0.1836, 0.5863, 0.8383], ["Cr", "2i", 0.3161, 0.4087, 0.1622], ["Cr", "2i", 0.3405, 0.6829, 0.4775], ["S", "2i", 0.0406, 0.5226, 0.6581], ["S", "2i", 0.1297, 0.8296, 0.325], ["S", "2i", 0.1585, 0.335, 0.0121], ["S", "2i", 0.2104, 0.8479, 0.6554], ["S", "2i", 0.2892, 0.1521, 0.3458], ["S", "2i", 0.338, 0.662, 0.9891], ["S", "2i", 0.3692, 0.1705, 0.675], ["S", "2i", 0.46, 0.4778, 0.3417]], "relaxed_in": "r²SCAN", "starting_structure": "a calculated one from the Materials Project", "slab": {"atoms": 81, "thickness_A": 16.0, "surface_cell": {"a": 6.91, "b": 14.04, "gamma": 83.0}}}, "ground_state": {"method": "r²SCAN", "program": "dft", "energy_above_hull_meV_per_atom": 0, "magnetic_order": "ferrimagnetic"}, "notes_on_the_results": {"notes": ["As cut, the slab has an electric field inside, from a polar cut or from charge that passes between its sides, and it wasn't relaxed. Another termination of this face needn't have one. Such a field tilts a slab's levels, and makes its energy depend on its thickness. So its figures are unreliable, and none is given as a value.", "The cut breaks 12.5 Cr–S (2.42 to 2.51 Å), 5.2 Ba–S (3.29 to 3.57 Å) and 4.2 Cr–Cr (2.98 to 3.00 Å) bonds per nm², for the two new faces together.", "The remaining notes are on the crystal's structure and ground state.", "Its opposed Cr moments are equal, as in an antiferromagnet, and it counts as ferrimagnetic only because no symmetry relates their sites.", "In its magnetic order, a distortion shifts atoms by up to 0.06 Å, which is averaged out in the structure that is given.", "Without a U, the gap in r²SCAN of a compound with moments on an open d shell can be several times too narrow."], "on_the_method": {"known_error": "None applies, since it gives no value."}}, "run_times": {"this_property": ["The learned potential PET-OMat, first guess at the structure, which DFT may not use (27 atoms): 10 s on 4 vCPUs (AMD EPYC).", "The learned potential PET-OMat, screening and relaxations of candidate slabs, 7 runs: from 10 s (at most 96 atoms) to 3.3 min (at most 200 atoms, 1 face) on 16 vCPUs, summing to 12 min.", "r²SCAN single point, 26 runs (spin-polarised): from 20 s (27 atoms, 3×3×3 k-mesh) to 13 min (27 atoms, 480 k-points) on 16 vCPUs, summing to 91 min.", "r²SCAN single point, 2 runs (243 atoms, 3 k-points, spin-polarised, cell with vacuum): 7.2 to 7.3 min each on 32 vCPUs (AMD EPYC).", "r²SCAN single point, out of memory, 2 runs (243 atoms, 16 k-points, spin-polarised, cell with vacuum): 24 to 25 s each on 16 vCPUs (AMD EPYC).", "r²SCAN relaxation in a fixed cell, 2 runs (spin-polarised, cell with vacuum, 5 steps): 62 s (54 atoms, 6 k-points) and 3.2 min (81 atoms, 12 k-points) on 16 vCPUs (AMD EPYC).", "r²SCAN single point with band energies, 2 runs (spin-polarised): 18 s (27 atoms, 18 k-points, bands at 1 k-point) and 4.9 min (81 atoms, 20 k-points, bands at 17 k-points, cell with vacuum) on 16 vCPUs (AMD EPYC).", "HSE06 single point with band energies (27 atoms, 18 k-points, bands at 5 k-points, spin-polarised): 71 s on 32 vCPUs (AMD EPYC).", "HSE06 single point (54 atoms, 6 k-points, spin-polarised, cell with vacuum): 7.2 min on 16 vCPUs (AMD EPYC).", "Together these used 40 vCPU-hours.", "These runs were for 9 cuts of its faces together."]}}